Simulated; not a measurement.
{"formula": "CaAuF6", "space_group": "P-1", "property": "band gap and magnetic moments under pressure", "method": {"name": "r²SCAN, from cells of slightly less and more volume with the shape and atoms relaxed, at 0 K", "program": "dft", "known_error": "In our tests of r²SCAN on nine mostly stiff crystals without moments, the gap's dE/d ln V was on average 1.0 eV from the measured one and its dE/dP 7 meV per GPa, though a soft crystal's error per GPa can be many times that, and those tests say nothing of a magnet's slopes."}, "notes": ["The slopes leave out spin–orbit coupling, which can change them.", "The remaining notes are on the crystal's structure and ground state.", "r²SCAN can choose the wrong magnetic order, or give one to a crystal that really has none."], "caution": "Some of these results are doubtful; see the notes after them.", "structure": {"cell": {"a": 4.227, "b": 5.304, "c": 5.658, "alpha": 74.63, "beta": 67.7, "gamma": 78.63}, "sites": [["Ca", "1a", 0, 0, 0], ["Au", "1h", 0.5, 0.5, 0.5], ["F", "2i", 0.1829, 0.2537, 0.5595], ["F", "2i", 0.1651, 0.6805, 0.7621], ["F", "2i", 0.4662, 0.7904, 0.1515]], "relaxed_in": "r²SCAN", "starting_structure": "a calculated one from the Alexandria database"}, "values": {"gap_slope_with_pressure_meV_per_GPa": 3.8, "gap_slope_with_log_volume_eV": -0.14, "least_direct_gap_slope_with_log_volume_eV": -0.26, "log_moment_slope_with_log_volume": -0.08, "hydrostatic_bulk_modulus_GPa": 36.6}, "ground_state": {"method": "r²SCAN", "program": "dft", "energy_above_hull_meV_per_atom": 67, "band_gap_eV": 1.18, "band_gap_with_spin_orbit_eV": 1.11, "magnetic_order": "antiferromagnetic"}, "notes_on_the_results": {"notes": ["With 2% less and more volume (steps of 0.02 in ln V), and the shape and atoms relaxed, in the same magnetic order, the pressure changes by +0.71 and −0.75 GPa, which is a bulk modulus of 36.6 GPa. Each 1% of volume changes a by 0.42%, b by 0.69% and c by 0.20%, and the angles too.", "The r²SCAN gap changes by +3 meV when squeezed and by −2 meV when stretched, so dE/d ln V is −0.14 eV and dE/dP is 3.8 meV per GPa.", "The least direct gap changes by +6 meV when squeezed and by −4 meV when stretched, so its dE/d ln V is −0.26 eV and its dE/dP is 7.1 meV per GPa.", "The integral of the spin density's size, which is 0.12 μB per atom, changes by +0.26% when squeezed and by −0.08% when stretched, so d ln m/d ln V is −0.08.", "A slope of under 1 eV in the volume is within the method's error, so even its sign is unsure.", "The remaining notes are on the crystal's structure and ground state.", "Without a U, the gap in r²SCAN of a compound with moments on an open d shell can be several times too narrow."]}, "run_times": {"this_property": ["r²SCAN relaxation in a fixed cell, 11 runs (16 atoms, 180 k-points, spin-polarised): from 21 s (1 step) to 56 s (6 steps) on 16 vCPUs (AMD EPYC), summing to 6.8 min.", "r²SCAN single point with band energies, 3 runs (16 atoms, 180 k-points, bands at 85 k-points, spin-polarised): 22 to 31 s each on 16 vCPUs (AMD EPYC), summing to 77 s.", "Together these used 2.2 vCPU-hours."]}}